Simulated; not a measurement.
{"formula": "CsTlIBr", "space_group": "R3m", "property": "spin–orbit splittings at the band edges", "method": {"name": "r²SCAN with spin–orbit coupling", "program": "dft", "known_error": "In our tests on 11 semiconductors with no atom heavier than tellurium, r²SCAN's split-off energies were typically 5% under the measured ones (in Carrier and Wei, arXiv:cond-mat/0403409), while its gaps are usually too narrow, and its spin splittings have had only one test against measurement (Sakano et al., arXiv:1205.3005)."}, "notes": ["The bands, and so the gap, were made self-consistent with spin–orbit coupling, with no atom moved.", "Coordinates of k are in the reciprocal axes of the conventional cell.", "The remaining notes are on the crystal's structure and ground state.", "Without spin–orbit coupling, the gap in r²SCAN+rVV10 of a halide of Tl or Pb is typically about 10% too narrow.", "With spin–orbit coupling a gap in r²SCAN+rVV10 is usually too narrow, so it needn't be nearer the real one than the gap without."], "values": {"r²SCAN_gap_without_the_coupling_eV": 3.49, "r²SCAN_gap_with_the_coupling_eV": 3.14, "valence_top_at": "near k = (0.04, 0.04, 1.5)", "conduction_bottom_at": "zone-boundary point k = (0, 0, 1.5)", "valence_spin_splitting_meV": 84, "valence_spin_splitting_coefficient_α_eV_Å": 0.48, "conduction_spin_splitting_meV": 0, "conduction_spin_splitting_coefficient_α_eV_Å": "under 0.05"}, "structure": {"cell": {"a": 4.874, "c": 25.944}, "sites": [["Cs", "3a", 0, 0, 0], ["Tl", "3a", 0, 0, 0.157], ["I", "3a", 0, 0, 0.5688], ["Br", "3a", 0, 0, 0.7514]], "relaxed_in": "r²SCAN+rVV10", "starting_structure": "a calculated one from the Alexandria database"}, "ground_state": {"method": "r²SCAN+rVV10", "program": "dft", "energy_above_hull_meV_per_atom": 67, "magnetic_order": "none"}, "notes_on_the_results": {"notes": ["Without the coupling, the valence edge at the zone-boundary point k = (0, 0, 1.5) has three levels within 565 meV. With it, the second pair of levels there lies 389 meV lower than the first, and the third 1.03 eV lower. The closest fit to one threefold level has a split-off energy of 734 meV. That doesn't count as a value, since levels so far apart may be unrelated, and fit by chance.", "Without the coupling, the conduction edge isn't a threefold level that lies clear of the other bands, so it gets no split-off energy.", "Spins at the valence edge: the band's two branches lie 84 meV apart. The edge lies 0.107 Å⁻¹ from the zone-boundary point k = (0, 0, 1.5), where time reversal makes them meet, and 27 meV higher than the band there. Near that point they part by 2αk, with a linear coefficient α of 0.48 eV Å across [0 0 1] and next to nothing along it. The spins circle round the point at right angles to k, in Rashba's pattern. Their component along any one axis makes up at most 50% of their squared length, with each direction of k weighted by its splitting squared. Rashba's pattern makes up 100% of the spins' squared length, with the same weights.", "Spins at the conduction edge: the band's two branches lie within 1 meV of each other. Near the zone-boundary point k = (0, 0, 1.5) they have no splitting that is linear in k, or one with a coefficient under 0.05 eV Å. The fit gives about 0.007, which is too small to be resolved here."]}, "run_times": {"this_property": ["r²SCAN single point, 2 runs (4 atoms): 4 s (50 k-points) and 8 s (256 k-points) on 4 vCPUs.", "r²SCAN single point with band energies, 2 runs (4 atoms, 50 k-points): 7 s (bands at 14 k-points) and 11 s (bands at 56 k-points) on 4 vCPUs (Intel Xeon).", "r²SCAN+SOC single point with band energies (4 atoms, 50 k-points, with a search for the band edges over many further k-points): 15 s on 16 vCPUs (Intel Xeon).", "Together these used 6.0 vCPU-minutes."]}}